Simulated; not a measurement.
{"formula": "LaY3O6", "space_group": "C2", "property": "band gap under pressure", "method": {"name": "r²SCAN, from cells of slightly less and more volume with the shape and atoms relaxed, at 0 K", "program": "dft", "known_error": "In our tests of r²SCAN on nine mostly stiff crystals without moments, the gap's dE/d ln V was on average 1.0 eV from the measured one and its dE/dP 7 meV per GPa, though a soft crystal's error per GPa can be many times that."}, "notes": ["The remaining notes are on the crystal's structure and ground state.", "The gap in r²SCAN is typically 20 to 30% too narrow, by our tests."], "structure": {"cell": {"a": 15.293, "b": 10.789, "c": 10.785, "beta": 134.85}, "sites": [["La", "2a", 0, 0, 0], ["La", "2a", 0, 0.4939, 0], ["La", "4c", 0.03, 0.7764, 0.2831], ["Y", "2b", 0, 0.0609, 0.5], ["Y", "2b", 0, 0.5543, 0.5], ["Y", "4c", 0.0344, 0.2758, 0.7812], ["Y", "4c", 0.2415, 0.2789, 0.7386], ["Y", "4c", 0.2485, 0.5261, 0.9667], ["Y", "4c", 0.2487, 0.0262, 0.5339], ["Y", "4c", 0.2497, 0.2742, 0.249], ["O", "4c", 0.1056, 0.4049, 0.7045], ["O", "4c", 0.114, 0.1517, 0.0087], ["O", "4c", 0.1152, 0.1755, 0.4747], ["O", "4c", 0.1156, 0.9096, 0.5266], ["O", "4c", 0.1232, 0.3699, 0.2684], ["O", "4c", 0.1227, 0.6482, 0.2189], ["O", "4c", 0.123, 0.6698, 0.7568], ["O", "4c", 0.1317, 0.8761, 0.993], ["O", "4c", 0.1519, 0.1361, 0.7811], ["O", "4c", 0.1534, 0.6302, 0.5256], ["O", "4c", 0.1565, 0.4112, 0.0219], ["O", "4c", 0.1591, 0.9171, 0.2917]], "relaxed_in": "r²SCAN", "starting_structure": "a guess, made by putting other elements into another crystal's structure, and relaxing or resizing it with learned potentials"}, "values": {"gap_slope_with_pressure_meV_per_GPa": 15.2, "gap_slope_with_log_volume_eV": -2.1, "least_direct_gap_slope_with_log_volume_eV": -3.0, "hydrostatic_bulk_modulus_GPa": 139}, "ground_state": {"method": "r²SCAN", "program": "dft", "energy_above_hull_meV_per_atom": 22, "band_gap_eV": 4.17, "magnetic_order": "none"}, "notes_on_the_results": {"notes": ["With 2% less and more volume (steps of 0.02 in ln V), and the shape and atoms relaxed, the pressure changes by +2.90 and −2.65 GPa, which is a bulk modulus of 139 GPa. Each 1% of volume changes a by 0.34%, b by 0.32% and c by 0.35%, and the angles too.", "The r²SCAN gap changes by +41 meV when squeezed and by −43 meV when stretched, so dE/d ln V is −2.10 eV and dE/dP is 15.2 meV per GPa.", "The least direct gap changes by +60 meV when squeezed and by −60 meV when stretched, so its dE/d ln V is −3.00 eV and its dE/dP is 21.6 meV per GPa."]}, "run_times": {"this_property": ["r²SCAN relaxation in a fixed cell, 7 runs (40 atoms, 4×4×4 k-mesh): from 46 s (1 step) to 1.7 min (4 steps) on 16 vCPUs (AMD EPYC), summing to 9.3 min.", "r²SCAN single point with band energies, 3 runs (40 atoms, 24 k-points): from 26 s (bands at 15 k-points) to 88 s (bands at 45 k-points) on 16 vCPUs, summing to 2.7 min.", "Together these used 3.2 vCPU-hours."]}}